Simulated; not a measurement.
{"series": "N going under C54-TiSi₂(131)", "what_changes": "the coverage", "about": "These values are gathered from the members' own records, and the series may have further members that aren't given here. A pair of members is compared in the methods that have both. The methods disagree on it if two put it in opposite orders, each by more than any stated margin, and it's otherwise too close to tell if one is within that margin. Signs are counted likewise. A percentage is null where the mean size is within the margin. Agreement between methods doesn't show that they're right.", "quantities": [{"quantity": "the shallow state's energy over that on the face, in eV", "methods_and_checks": ["Plane-wave PAW DFT in VASP 6.6.1, with its usual datasets at 450 eV. rev-vdW-DF2 made the structures, from the proposals of the learned potential PET-MAD. RPBE, BEEF-vdW and r²SCAN+rVV10 are single points on those, with all lengths scaled to each one's own lattice. The face is an ideal one, in a small cell with no other defect, and energies are electronic unless they say otherwise. The shallow zone is the first 2 to 3 Å under the face, and the deep one the next as many. The values are for one atom going under, while any others stay on the face. Our check against measurements, mostly quoted ones, had only lone atoms in pure metals, with no halogen and only two on a lattice site. It added the interstitials' zero-point energies. For the deepest H's energy against the enthalpy of solution in the bulk, in 14 cases (H), rev-vdW-DF2 was off by a mean 0.11 eV (24% of their mean size), and by 21% in the changes between them, which met our mark. The first figure is 42% in RPBE, 52% in BEEF-vdW and 23% in r²SCAN+rVV10. For the face's state against the deepest, beside the enthalpy of segregation, in 15 cases (C, S, Si and H), rev-vdW-DF2 was off by a mean 0.29 eV (23% of their mean size), and by 56% in the changes between them, which missed our mark. The first figure is 25% in RPBE, 25% in BEEF-vdW and 30% in r²SCAN+rVV10. Those on a lattice site were off by 0.70 eV (50%) and 0.75 eV (79%), against measurements that we had marked beforehand as weak. For the barriers against measured ones, most of which are of diffusion in the bulk and were set beside the inner hop's, in 15 cases (C, H, N and O), rev-vdW-DF2 was off by a mean 0.24 eV (18% of their mean size), and by 34% in the changes between them, which missed our mark. The first figure is 17% in RPBE, 19% in BEEF-vdW and 19% in r²SCAN+rVV10."], "members": [{"member": "1.4 on each nm²", "rev-vdW-DF2": 1.34, "RPBE": 1.5, "BEEF-vdW": 1.48, "r²SCAN+rVV10": 1.5}, {"member": "5.4 on each nm²", "note": "The shallow state isn't the lowest that was found. A structure with one of the film's atoms moved by over 1.5 Å lies 0.57 eV lower, in rev-vdW-DF2 on the structures' mesh, and such structures weren't sought for themselves. The top before the shallow state may be too high, as another route couldn't be settled in DFT. Its proposed saddle didn't converge.", "rev-vdW-DF2": 0.9, "RPBE": 1.15, "BEEF-vdW": 1.11, "r²SCAN+rVV10": 1.0}, {"member": "9.5 on each nm²", "note": "The layer has rebuilt the face, with one of the film's atoms 1.2 Å off its clean site. The film's sites are counted from that form, and other such forms may be lower. The top before the shallow state may be too high, as another route couldn't be settled in DFT. The search hadn't ended after 170 DFT calculations.", "rev-vdW-DF2": -0.37, "RPBE": -0.25, "BEEF-vdW": -0.25, "r²SCAN+rVV10": -0.42}], "agreement": {"margin": 0.05, "all methods": {"on_each_member's_sign": {"agree": 3, "disagree": 0}, "on_each_pair's_order": {"agree": 3, "disagree": 0}}, "RPBE against rev-vdW-DF2": {"on_each_member's_sign": {"agree": 3, "disagree": 0}, "on_each_pair's_order": {"agree": 3, "disagree": 0}, "mean_difference": 0.177, "mean_absolute_difference_as_percent_of_the_mean_size": 20.3, "mean_absolute_difference_in_changes_between_members_as_percent_of_their_mean_size": 7.6}, "BEEF-vdW against rev-vdW-DF2": {"on_each_member's_sign": {"agree": 3, "disagree": 0}, "on_each_pair's_order": {"agree": 3, "disagree": 0}, "mean_difference": 0.157, "mean_absolute_difference_as_percent_of_the_mean_size": 18.0, "mean_absolute_difference_in_changes_between_members_as_percent_of_their_mean_size": 5.3}, "r²SCAN+rVV10 against rev-vdW-DF2": {"on_each_member's_sign": {"agree": 3, "disagree": 0}, "on_each_pair's_order": {"agree": 3, "disagree": 0}, "mean_difference": 0.07, "mean_absolute_difference_as_percent_of_the_mean_size": 11.9, "mean_absolute_difference_in_changes_between_members_as_percent_of_their_mean_size": 12.3}}}, {"quantity": "the deep state's energy over that on the face, in eV", "methods_and_checks": ["Plane-wave PAW DFT in VASP 6.6.1, with its usual datasets at 450 eV. rev-vdW-DF2 made the structures, from the proposals of the learned potential PET-MAD. RPBE, BEEF-vdW and r²SCAN+rVV10 are single points on those, with all lengths scaled to each one's own lattice. The face is an ideal one, in a small cell with no other defect, and energies are electronic unless they say otherwise. The shallow zone is the first 2 to 3 Å under the face, and the deep one the next as many. The values are for one atom going under, while any others stay on the face. Our check against measurements, mostly quoted ones, had only lone atoms in pure metals, with no halogen and only two on a lattice site. It added the interstitials' zero-point energies. For the deepest H's energy against the enthalpy of solution in the bulk, in 14 cases (H), rev-vdW-DF2 was off by a mean 0.11 eV (24% of their mean size), and by 21% in the changes between them, which met our mark. The first figure is 42% in RPBE, 52% in BEEF-vdW and 23% in r²SCAN+rVV10. For the face's state against the deepest, beside the enthalpy of segregation, in 15 cases (C, S, Si and H), rev-vdW-DF2 was off by a mean 0.29 eV (23% of their mean size), and by 56% in the changes between them, which missed our mark. The first figure is 25% in RPBE, 25% in BEEF-vdW and 30% in r²SCAN+rVV10. Those on a lattice site were off by 0.70 eV (50%) and 0.75 eV (79%), against measurements that we had marked beforehand as weak. For the barriers against measured ones, most of which are of diffusion in the bulk and were set beside the inner hop's, in 15 cases (C, H, N and O), rev-vdW-DF2 was off by a mean 0.24 eV (18% of their mean size), and by 34% in the changes between them, which missed our mark. The first figure is 17% in RPBE, 19% in BEEF-vdW and 19% in r²SCAN+rVV10."], "members": [{"member": "1.4 on each nm²", "rev-vdW-DF2": 1.92, "RPBE": 2.09, "BEEF-vdW": 2.15, "r²SCAN+rVV10": 2.06}, {"member": "5.4 on each nm²", "note": "The shallow state isn't the lowest that was found. A structure with one of the film's atoms moved by over 1.5 Å lies 0.57 eV lower, in rev-vdW-DF2 on the structures' mesh, and such structures weren't sought for themselves. The top before the shallow state may be too high, as another route couldn't be settled in DFT. Its proposed saddle didn't converge.", "rev-vdW-DF2": 1.66, "RPBE": 1.85, "BEEF-vdW": 1.86, "r²SCAN+rVV10": 1.76}, {"member": "9.5 on each nm²", "note": "The layer has rebuilt the face, with one of the film's atoms 1.2 Å off its clean site. The film's sites are counted from that form, and other such forms may be lower. The top before the shallow state may be too high, as another route couldn't be settled in DFT. The search hadn't ended after 170 DFT calculations.", "rev-vdW-DF2": 1.43, "RPBE": 1.69, "BEEF-vdW": 1.73, "r²SCAN+rVV10": 1.67}], "agreement": {"margin": 0.05, "all methods": {"on_each_member's_sign": {"agree": 3, "disagree": 0}, "on_each_pair's_order": {"agree": 3, "disagree": 0}}, "RPBE against rev-vdW-DF2": {"on_each_member's_sign": {"agree": 3, "disagree": 0}, "on_each_pair's_order": {"agree": 3, "disagree": 0}, "mean_difference": 0.207, "mean_absolute_difference_as_percent_of_the_mean_size": 12.4, "mean_absolute_difference_in_changes_between_members_as_percent_of_their_mean_size": 18.4}, "BEEF-vdW against rev-vdW-DF2": {"on_each_member's_sign": {"agree": 3, "disagree": 0}, "on_each_pair's_order": {"agree": 3, "disagree": 0}, "mean_difference": 0.243, "mean_absolute_difference_as_percent_of_the_mean_size": 14.6, "mean_absolute_difference_in_changes_between_members_as_percent_of_their_mean_size": 20.4}, "r²SCAN+rVV10 against rev-vdW-DF2": {"on_each_member's_sign": {"agree": 3, "disagree": 0}, "on_each_pair's_order": {"agree": 3, "disagree": 0}, "mean_difference": 0.16, "mean_absolute_difference_as_percent_of_the_mean_size": 9.6, "mean_absolute_difference_in_changes_between_members_as_percent_of_their_mean_size": 28.6}}}, {"quantity": "the barrier from the face to the shallow state, in eV", "methods_and_checks": ["Plane-wave PAW DFT in VASP 6.6.1, with its usual datasets at 450 eV. rev-vdW-DF2 made the structures, from the proposals of the learned potential PET-MAD. RPBE, BEEF-vdW and r²SCAN+rVV10 are single points on those, with all lengths scaled to each one's own lattice. The face is an ideal one, in a small cell with no other defect, and energies are electronic unless they say otherwise. The shallow zone is the first 2 to 3 Å under the face, and the deep one the next as many. The values are for one atom going under, while any others stay on the face. Our check against measurements, mostly quoted ones, had only lone atoms in pure metals, with no halogen and only two on a lattice site. It added the interstitials' zero-point energies. For the deepest H's energy against the enthalpy of solution in the bulk, in 14 cases (H), rev-vdW-DF2 was off by a mean 0.11 eV (24% of their mean size), and by 21% in the changes between them, which met our mark. The first figure is 42% in RPBE, 52% in BEEF-vdW and 23% in r²SCAN+rVV10. For the face's state against the deepest, beside the enthalpy of segregation, in 15 cases (C, S, Si and H), rev-vdW-DF2 was off by a mean 0.29 eV (23% of their mean size), and by 56% in the changes between them, which missed our mark. The first figure is 25% in RPBE, 25% in BEEF-vdW and 30% in r²SCAN+rVV10. Those on a lattice site were off by 0.70 eV (50%) and 0.75 eV (79%), against measurements that we had marked beforehand as weak. For the barriers against measured ones, most of which are of diffusion in the bulk and were set beside the inner hop's, in 15 cases (C, H, N and O), rev-vdW-DF2 was off by a mean 0.24 eV (18% of their mean size), and by 34% in the changes between them, which missed our mark. The first figure is 17% in RPBE, 19% in BEEF-vdW and 19% in r²SCAN+rVV10."], "members": [{"member": "1.4 on each nm²", "rev-vdW-DF2": 1.34, "RPBE": 1.5, "BEEF-vdW": 1.48, "r²SCAN+rVV10": 1.5}, {"member": "5.4 on each nm²", "note": "The shallow state isn't the lowest that was found. A structure with one of the film's atoms moved by over 1.5 Å lies 0.57 eV lower, in rev-vdW-DF2 on the structures' mesh, and such structures weren't sought for themselves. The top before the shallow state may be too high, as another route couldn't be settled in DFT. Its proposed saddle didn't converge.", "rev-vdW-DF2": 0.99, "RPBE": 1.19, "BEEF-vdW": 1.15, "r²SCAN+rVV10": 1.1}, {"member": "9.5 on each nm²", "note": "The layer has rebuilt the face, with one of the film's atoms 1.2 Å off its clean site. The film's sites are counted from that form, and other such forms may be lower. The top before the shallow state may be too high, as another route couldn't be settled in DFT. The search hadn't ended after 170 DFT calculations.", "rev-vdW-DF2": 1.4, "RPBE": 1.37, "BEEF-vdW": 1.4, "r²SCAN+rVV10": 1.49}], "agreement": {"margin": 0.05, "all methods": {"on_each_member's_sign": {"agree": 3, "disagree": 0}, "on_each_pair's_order": {"agree": 2, "disagree": 1}}, "RPBE against rev-vdW-DF2": {"on_each_member's_sign": {"agree": 3, "disagree": 0}, "on_each_pair's_order": {"agree": 2, "disagree": 1}, "mean_difference": 0.11, "mean_absolute_difference_as_percent_of_the_mean_size": 10.5, "mean_absolute_difference_in_changes_between_members_as_percent_of_their_mean_size": 56.1}, "BEEF-vdW against rev-vdW-DF2": {"on_each_member's_sign": {"agree": 3, "disagree": 0}, "on_each_pair's_order": {"agree": 2, "disagree": 1}, "mean_difference": 0.1, "mean_absolute_difference_as_percent_of_the_mean_size": 8.0, "mean_absolute_difference_in_changes_between_members_as_percent_of_their_mean_size": 39.0}, "r²SCAN+rVV10 against rev-vdW-DF2": {"on_each_member's_sign": {"agree": 3, "disagree": 0}, "on_each_pair's_order": {"agree": 2, "disagree": 0, "too_close_to_tell": 1}, "mean_difference": 0.12, "mean_absolute_difference_as_percent_of_the_mean_size": 9.7, "mean_absolute_difference_in_changes_between_members_as_percent_of_their_mean_size": 17.1}}}, {"quantity": "the barrier from the shallow state to the deep state, in eV", "methods_and_checks": ["Plane-wave PAW DFT in VASP 6.6.1, with its usual datasets at 450 eV. rev-vdW-DF2 made the structures, from the proposals of the learned potential PET-MAD. RPBE, BEEF-vdW and r²SCAN+rVV10 are single points on those, with all lengths scaled to each one's own lattice. The face is an ideal one, in a small cell with no other defect, and energies are electronic unless they say otherwise. The shallow zone is the first 2 to 3 Å under the face, and the deep one the next as many. The values are for one atom going under, while any others stay on the face. Our check against measurements, mostly quoted ones, had only lone atoms in pure metals, with no halogen and only two on a lattice site. It added the interstitials' zero-point energies. For the deepest H's energy against the enthalpy of solution in the bulk, in 14 cases (H), rev-vdW-DF2 was off by a mean 0.11 eV (24% of their mean size), and by 21% in the changes between them, which met our mark. The first figure is 42% in RPBE, 52% in BEEF-vdW and 23% in r²SCAN+rVV10. For the face's state against the deepest, beside the enthalpy of segregation, in 15 cases (C, S, Si and H), rev-vdW-DF2 was off by a mean 0.29 eV (23% of their mean size), and by 56% in the changes between them, which missed our mark. The first figure is 25% in RPBE, 25% in BEEF-vdW and 30% in r²SCAN+rVV10. Those on a lattice site were off by 0.70 eV (50%) and 0.75 eV (79%), against measurements that we had marked beforehand as weak. For the barriers against measured ones, most of which are of diffusion in the bulk and were set beside the inner hop's, in 15 cases (C, H, N and O), rev-vdW-DF2 was off by a mean 0.24 eV (18% of their mean size), and by 34% in the changes between them, which missed our mark. The first figure is 17% in RPBE, 19% in BEEF-vdW and 19% in r²SCAN+rVV10."], "members": [{"member": "5.4 on each nm²", "note": "The shallow state isn't the lowest that was found. A structure with one of the film's atoms moved by over 1.5 Å lies 0.57 eV lower, in rev-vdW-DF2 on the structures' mesh, and such structures weren't sought for themselves. The top before the shallow state may be too high, as another route couldn't be settled in DFT. Its proposed saddle didn't converge.", "rev-vdW-DF2": 2.03, "RPBE": 1.9, "BEEF-vdW": 2.04, "r²SCAN+rVV10": 2.15}, {"member": "9.5 on each nm²", "note": "The layer has rebuilt the face, with one of the film's atoms 1.2 Å off its clean site. The film's sites are counted from that form, and other such forms may be lower. The top before the shallow state may be too high, as another route couldn't be settled in DFT. The search hadn't ended after 170 DFT calculations.", "rev-vdW-DF2": 1.93, "RPBE": 1.98, "BEEF-vdW": 2.06, "r²SCAN+rVV10": 2.17}], "agreement": {"margin": 0.05, "all methods": {"on_each_member's_sign": {"agree": 2, "disagree": 0}, "on_each_pair's_order": {"agree": 0, "disagree": 1}}, "RPBE against rev-vdW-DF2": {"on_each_member's_sign": {"agree": 2, "disagree": 0}, "on_each_pair's_order": {"agree": 0, "disagree": 1}, "mean_difference": -0.04, "mean_absolute_difference_as_percent_of_the_mean_size": 4.5, "mean_absolute_difference_in_changes_between_members_as_percent_of_their_mean_size": 180.0}, "BEEF-vdW against rev-vdW-DF2": {"on_each_member's_sign": {"agree": 2, "disagree": 0}, "on_each_pair's_order": {"agree": 0, "disagree": 0, "too_close_to_tell": 1}, "mean_difference": 0.07, "mean_absolute_difference_as_percent_of_the_mean_size": 3.5, "mean_absolute_difference_in_changes_between_members_as_percent_of_their_mean_size": 120.0}, "r²SCAN+rVV10 against rev-vdW-DF2": {"on_each_member's_sign": {"agree": 2, "disagree": 0}, "on_each_pair's_order": {"agree": 0, "disagree": 0, "too_close_to_tell": 1}, "mean_difference": 0.18, "mean_absolute_difference_as_percent_of_the_mean_size": 9.1, "mean_absolute_difference_in_changes_between_members_as_percent_of_their_mean_size": 120.0}}}]}